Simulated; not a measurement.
{"formula": "C6H24F6N2O2Sn", "space_group": "C2/m", "property": "effective masses", "method": {"name": "r²SCAN+rVV10 without spin–orbit coupling or phonons, as the bare bands' conductivity masses, averaged over each edge's carriers at 300 K", "program": "The DFT code and BoltzTraP2 26.3.1"}, "notes": ["A carrier's mass is the harmonic mean over directions.", "The distance to the next band is the least at one k-point, among the states within 0.1 eV of the edge.", "A density-of-states mass gives the effective density of states at 300 K, and can lie under the conductivity mass where a band isn't parabolic.", "Values are capped at 50 mₑ. A heavier mass is only rough, and the interpolation's noise can make it far too light.", "Coordinates of k are in the reciprocal axes of the conventional cell.", "The remaining notes are on the crystal's structure and ground state.", "In a crystal of molecules, the gap in r²SCAN+rVV10 was typically 35 to 45% narrower than by G₀W₀ in our tests."], "caution": "Some of these results are doubtful; see the notes after them.", "values": {"electron_mass_mₑ": 1.1, "electron_masses_by_direction_mₑ": {"along b": 0.93, "at 26° from the normal to the ab plane": 1.1, "at 6° from [10−1]": 1.4}, "electron_density_of_states_mass_mₑ": 1.1, "effective_density_of_conduction_states_at_300_K_per_cm3": 2.8e+19, "conduction_bottom_at": "Γ", "distance_to_the_next_conduction_band_eV": 1.99, "hole_mass_mₑ": 28, "hole_masses_by_direction_mₑ": {"at 13° from [10−1]": 18, "at 25° from [101]": 26, "along b": "over 50"}, "hole_density_of_states_mass_mₑ": 16, "effective_density_of_valence_states_at_300_K_per_cm3": 1.7e+21, "valence_top_at": "near k = (0, 0.28, 0)", "distance_to_the_next_valence_band_eV": 0.0}, "structure": {"cell": {"a": 14.561, "b": 7.235, "c": 7.757, "beta": 119.1}, "sites": [["N", "4i", 0.2357, 0, 0.7201], ["H", "4i", 0.2094, 0, 0.9643], ["H", "4i", 0.3024, 0, 0.7011], ["H", "8j", 0.0398, 0.3923, 0.2421], ["H", "8j", 0.1072, 0.1751, 0.6526], ["H", "8j", 0.1471, 0.1611, 0.4683], ["H", "8j", 0.1762, 0.377, 0.0013], ["H", "8j", 0.2243, 0.2897, 0.6892], ["Sn", "2a", 0, 0, 0], ["C", "4i", 0.2758, 0, 0.9364], ["C", "8j", 0.1739, 0.1696, 0.6255], ["O", "4i", 0.416, 0, 0.6957], ["F", "4i", 0.1483, 0, 0.2049], ["F", "8j", 0.0309, 0.1929, 0.8543]], "relaxed_in": "r²SCAN+rVV10", "starting_structure": "a calculated one from the Materials Project"}, "ground_state": {"method": "r²SCAN+rVV10", "program": "dft", "energy_above_hull_meV_per_atom": 72, "magnetic_order": "none"}, "notes_on_the_results": {"notes": ["The valence band comes within 0.02 eV of its top at Γ too.", "Holes, whose edge lies at a point near k = (0, 0.28, 0): 18.0 mₑ at 13° from [10−1], 26.1 at 25° from [101] and 66 along b, with a harmonic mean of 27.6. Their band comes within 0.02 eV of that edge at Γ, where the gap counts as direct. Their density-of-states mass, with all bands and valleys, is 16.4 mₑ. At the edge's own wavevector, the next band lies 0.14 eV lower. Among the states within 0.1 eV of the edge, that vertical distance falls to zero."], "on_the_method": {"known_error": "We have no test on crystals of molecules or on bands as narrow as its holes', whose masses depend strongly on the functional, and whose real carriers often hop as small polarons."}}, "run_times": {"this_property": ["r²SCAN+rVV10 single point with band energies, 6 runs (41 atoms, 30 k-points): from 7 s (bands at 1 k-point) to 2.0 min (bands at 320 k-points) on 16 vCPUs (Intel Xeon), summing to 3.5 min.", "BoltzTraP2, band interpolation and Boltzmann transport (41 atoms, 3 bands, 304 irreducible k-points): 3 s on 4 vCPUs (AMD EPYC).", "Together these used 57 vCPU-minutes."]}}